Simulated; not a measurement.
{"formula": "Mg4ZrAg", "space_group": "P4/mmm", "property": "relaxed structure and formation energy", "method": {"name": "r²SCAN", "program": "dft", "known_error": "On alloys and other crystals with few anions or none in our tests, it missed measured formation enthalpies by 0.05 eV per atom and volumes by 1.5% on average. Its competing phases and elements may have used any of our builds. Put on one zero, their energies agreed within 0.13 meV per atom in nine of ten, but about one magnetic run in fifty ended in another state."}, "notes": ["The hull is built from a list of measured and predicted phases of these elements, in the same method. Most of those were relaxed by a learned potential and then loosely by DFT, which in a few left the potential's cell as it was.", "In our tests the cohesive energies of 22 transition metals missed by 0.4 eV per atom on average, and a compound carries its elements' errors in proportion.", "The states at the Fermi level are averaged over about 0.1 eV.", "A label such as Mg1 counts that element's sites, in the structure's order.", "The formation energy is relative to hcp Mg, ω-Zr (lower in r²SCAN than its usual form) and fcc Ag.", "Our list of phases has no other structure of this formula, so none was compared."], "structure": {"cell": {"a": 3.291, "c": 11.466}, "sites": [["Mg", "2g", 0, 0, 0.3581], ["Mg", "2h", 0.5, 0.5, 0.1809], ["Zr", "1a", 0, 0, 0], ["Ag", "1d", 0.5, 0.5, 0.5]], "relaxed_in": "r²SCAN", "before_relaxation": {"source": "a calculated one from the Alexandria database", "space_group": "P4/mmm", "cell": {"a": 3.187, "c": 12.518}, "sites": [["Mg", "2g", 0, 0, 0.3565], ["Mg", "2h", 0.5, 0.5, 0.1764], ["Zr", "1a", 0, 0, 0], ["Ag", "1d", 0.5, 0.5, 0.5]]}}, "values": {"formation_energy_eV_per_atom": -0.068, "energy_above_hull_meV_per_atom": 26, "cohesive_energy_eV_per_atom": 2.64, "band_gap_eV": 0.0, "states_at_fermi_level_per_eV_per_atom": 0.46, "unenhanced_sommerfeld_coefficient_mJ_per_K2_per_mol_of_atoms": 1.08, "density_g_per_cm3": 3.96, "volume_Å3_per_atom": 20.69, "magnetic_order": "none", "dimensions_of_bonding": 3, "is_polar": false, "nearest_neighbours_Å": {"Mg–Ag": 2.84, "Mg–Mg": 3.09, "Mg–Zr": 3.12}, "neighbours": {"Mg1": "4 Ag at 2.84 Å and 9 Mg (4 at 3.09, 1 at 3.25 and 4 at 3.29 Å)", "Mg2": "8 Mg (4 at 3.09 and 4 at 3.29 Å) and 4 Zr at 3.12 Å", "Zr": "8 Mg at 3.12 Å and 4 Zr at 3.29 Å [cuboctahedron]", "Ag": "8 Mg at 2.84 Å and 4 Ag at 3.29 Å"}, "lowest_mixture_of_other_formulas": [{"formula": "Mg26Ag7", "space_group": "Fm-3", "share_of_atoms": 0.458, "formation_energy_eV_per_atom": -0.117, "structure_is_from": "the Materials Project"}, {"formula": "MgZr", "space_group": "P4/nmm", "share_of_atoms": 0.333, "formation_energy_eV_per_atom": -0.023, "structure_is_from": "OQMD"}, {"formula": "Mg2Ag", "space_group": "Fd-3m", "share_of_atoms": 0.208, "formation_energy_eV_per_atom": -0.16, "structure_is_from": "Alexandria"}], "energy_above_that_mixture_meV_per_atom": 26}, "notes_on_the_results": {"notes": ["DFT reaches this structure both by itself and after a learned potential has taken the relaxation's first steps. No distortion of lower symmetry was looked for, except any that an order of spins or orbitals brings, so the crystal may be unstable against one.", "No lower state came from starting with parallel or opposed spins."]}, "run_times": {"relaxation_and_ground_state": ["The learned potential PET-MAD, first guess at the structure, which DFT may not use (6 atoms): 10 s on 4 vCPUs (AMD EPYC).", "r²SCAN single point, 11 runs: from 6 s (6 atoms, 256 k-points, light settings) to 44 s (12 atoms, 128 k-points, spin-polarised, light settings) on 4 vCPUs (AMD EPYC), summing to 2.7 min.", "r²SCAN relaxation, 4 runs (6 atoms): from 7 s (128 k-points, 2 steps) to 25 s (144 k-points, spin-polarised, 6 steps) on 4 vCPUs (AMD EPYC), summing to 67 s.", "r²SCAN single point with band energies (6 atoms, 392 k-points, bands at 164 k-points): 13 s on 4 vCPUs (AMD EPYC).", "Together these used 17 vCPU-minutes."]}}